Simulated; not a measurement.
{"formula": "TiNiB3", "space_group": "Cmcm", "property": "optical response and colour of a metal", "method": {"name": "r²SCAN", "program": "dft", "known_error": "In our tests on 21 metals, its reflectance near 633 nm missed the measured one by 4 percentage points in the median, but by 19 to 28 in copper, TiN and AuAl₂, and in an earlier test by 38 in VN."}, "notes": ["The spectrum is that of independent particles, without local fields or spin–orbit coupling. The free electrons' damping isn't calculated, but taken as 0.1 eV. The transitions between bands are smeared by 0.1 eV, and their lifetimes, which would smooth peaks and dips, are left out.", "A reflectance is a flat surface's at normal incidence, and the colour is that of its mirror reflection in daylight. They and ε are means over polarisations. The film is free-standing and has that mean ε, and the sunlight is AM1.5G. The sphere is far smaller than the wavelength, and a value for a range is a mean over photon energy.", "These are the figures of the magnetic order that is given, and can change much with that order. The plasma energy and colour can be far off if the moments are false.", "The lowest plasmon is taken as the first energy at which ε₁ rises through zero with an ε₂ under 2, or under 5 if that zero is sharp. The strongest peak of energy loss can lie far higher. Over 8 eV ε₁ often grazes zero, so the plasmon can be many eV wide, and another zero could have counted. Its energy hasn't been tested against measurement."], "caution": "The crystal's structure or ground state is in some doubt; see the notes after the results.", "values": {"unscreened_plasma_energy_of_free_electrons_eV": 3.42, "least_unscreened_plasma_energy_over_polarisations_eV": 3.26, "polarisation_of_plasmon_and_onset": "none, as they are those of the mean ε", "lowest_plasmon_eV": 23.56, "interband_onset_eV": null, "reflectance_percent": {"450 nm": 49, "550 nm": 55, "633 nm": 54, "650 nm": 55}, "permittivity_at_633_nm": {"ε1": 4.9, "ε2": 23}, "interband_ε2": {"0.5 eV": 40, "0.75 eV": 29, "1 eV": 24, "1.25 eV": 22, "1.5 eV": 25, "2 eV": 23, "3 eV": 16, "5 eV": 8.9}, "colour_CIELAB": {"L*": 78, "a*": -1, "b*": 4, "C*": 5}, "sunlight_absorbed_by_an_opaque_piece_percent": 46, "daylight_through_a_10_nm_film_percent": 20, "width_of_hyperbolic_range_eV": 0.0, "absorption_of_a_small_sphere_in_water_um2_per_um3": {"400 to 700 nm": 13, "700 to 1350 nm": 4.1}, "mean_interband_ε2_from_800_to_2500_nm": 27}, "structure": {"cell": {"a": 3.148, "b": 17.602, "c": 3}, "sites": [["Ti", "4c", 0, 0.0757, 0.25], ["Ni", "4c", 0, 0.7934, 0.25], ["B", "4c", 0, 0.3751, 0.25], ["B", "4c", 0, 0.475, 0.25], ["B", "4c", 0, 0.6767, 0.25]], "relaxed_in": "r²SCAN", "starting_structure": "a calculated one from the Alexandria database"}, "ground_state": {"method": "r²SCAN", "program": "dft", "energy_above_hull_meV_per_atom": 46, "magnetic_order": "ferromagnetic", "kind_of_order_is_decided_in_this_method": false}, "notes_on_the_results": {"notes": ["The free electrons' plasma energy is 3.42 eV (3.3 along a, 3.5 along b and 3.5 along c). The mean ε₁ first rises through zero at 0.77 eV, but with an ε₂ of 30 that is too damped to count as a plasmon. The lowest zero that is sharp, or has little loss, is the plasmon at 23.56 eV.", "Up to 8 eV, the mean ε₂ of the transitions between bands has local peaks of 32 at 1.7 eV and 9.8 at 5.4 eV. It is already over 1 at 0.3 eV, the lowest energy that is looked at, so no onset is given. A clear window, in which it stays under 1 just above the plasmon, is looked for only where the plasmon lies under 5 eV.", "The absorption of a small sphere of it in water has no strong, clear peak between 0.5 and 5 eV, but rises to 43 μm² per μm³ by 5 eV. The sphere's plasmon needs ε₁ near −3.5 and a small ε₂.", "From 5.50 eV to 7.38 eV, ε₁ is negative for one polarisation and positive for another, and that is the widest of several such stretches. But to count as hyperbolic it has to be larger in size than ε₂ in both, and no such range is 0.05 eV wide. Within that stretch it comes nearest at 6.64 eV, where ε is −2.5 + 6.5i along a, 2.2 + 6.7i along b and 0.53 + 6.3i along c.", "The remaining notes are on the crystal's structure and ground state.", "The magnetic order is undecided, since the lowest states are too close to rank with confidence. DFT often gives a metal weak moments that the real one lacks, so this one's may not be real."]}, "run_times": {"this_property": ["r²SCAN single point with independent-particle optics (10 atoms, 1,056 k-points, 51 empty bands, spin-polarised): 5.5 min on 16 vCPUs (AMD EPYC)."]}}